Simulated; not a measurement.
{"step": "WF* + H* → W* + HF*", "face": "tetragonal WSi₂(112)", "about": "Part of a network of reactions for the thermal atomic layer deposition of WSi2 on itself. The slab was cut from the crystal at rev-vdW-DF2's lattice (a = 3.226, c = 7.858 Å), and is 8.4 Å thick, with its lowest 57% of atoms held and Si outermost. In rev-vdW-DF2 it had the lowest surface energy of 19 endings of 9 low-index faces that aren't polar, each in its smallest cell, at chemical potentials midway between those of the film's equilibria with its two neighbouring solids. In rev-vdW-DF2's tests of this slab with Cl, CO and an adatom, a finer k-mesh than the energies' moved an energy of adsorption by up to 0.005 eV (0.3%), a wider cell (where the site was the same) by 0.04 eV (2.4%), and more held layers by 0.09 eV (5.5%), where the percentages are of those energies' mean size. Its outer atoms shift off their symmetric places, in patterns that lie within 0.02 eV a cell of one another. The film is taken to be this form of the crystal, though it may grow in another, or be amorphous.", "method": "Plane-wave PAW DFT in our DFT code. rev-vdW-DF2 made the structures and vibrations, from starts that learned potentials proposed, and r²SCAN+rVV10, optB88-vdW and RPBE are single points on those structures. optB88-vdW is close kin to rev-vdW-DF2, so their agreement shows little, and RPBE has no dispersion, so it binds large fragments too weakly. A star marks what is adsorbed. Each fragment is alone in its cell on a clean face, where a film that grows is crowded and rough. Energies are electronic, with no zero-point energy unless they say so. The slab is W24Si60, with its lowest 48 atoms held, in a cell of 1.24 nm² by 25 Å, with a dipole correction. Its k-mesh is 2×2 shifted for structures and 3×3 for energies, which are extrapolated from a Gaussian smearing of 0.2 eV. Each energy had a search for lower electronic states. rev-vdW-DF2's also tested for a magnet, and the other methods have spin only where it found one. Wavenumbers are with the slab held still, so by the reduced mass the stretch of a bond to one of its atoms is too low, by up to about half where that atom is much the lighter. Reactants and products are each at their lowest found, and apart, from runs that aren't among those timed here. Atoms count as bonded within 1.22 times the sum of their covalent radii plus 0.1 Å, and hollows of different stacking aren't told apart.", "search": "The learned potential PET-MAD began 18 scans and 40 guesses with the bonds half made, and refined the lowest, which it also tried at 24 other places. Another learned potential climbed from 32 copies of the lowest tops. DFT tried 3 of the lowest paths, and a lower one may exist. Moves between sites and conformers are taken to be faster than the step. One calculator jumped between all these structures, which is the likely cause of any warning on its trajectory's energy.", "known_errors": ["Against 15 barriers of small molecules on Ru, Rh, Ir and NiAl, derived from measurements (three are those of functionals that match molecular beams, one of them RPBE), the mean absolute error was 0.41 eV (46% of the mean size) in rev-vdW-DF2, 0.50 (55%) in r²SCAN+rVV10, 0.35 (39%) in optB88-vdW and 0.16 (18%) in RPBE. On average rev-vdW-DF2 put the 7 from the gas 0.56 eV (77%) too low, the 5 splittings on the surface 0.29 eV (31%) too low and the 3 recombinations 0.28 eV (22%) too high. In rev-vdW-DF2, 29 differences between them of over 0.2 eV (0.87 on average) were 58% off, and 86% had the right sign. So rev-vdW-DF2 missed our pass mark (0.2 eV and 25%, with differences under 50% off and 85% right in sign). RPBE met it. Trends between faces are barely tested. No measured case had a halogen, a precursor or a large ligand, or was on Mo or a silicide.", "In all 26 whole reactions that were checked against tabulated enthalpies (of metal halides, carbonyls and RuO₄), all four methods put the way from the gaseous precursor to the film too far uphill, by a mean 1.6 to 1.9 eV a molecule (47% to 57% of the mean size). Their spread doesn't show this error, and how it's shared among the steps is unknown.", "A random 162 steps were searched again on PET-MAD alone, about three times as hard and from another seed. In rev-vdW-DF2 its top was over 0.1 eV lower (about 14% of a typical barrier) in 24, and that much higher in 11. Only 10 of the lower ones were converged saddles that lead to the products, and those were at most 0.5 eV lower.", "As a test of the program alone, VASP made r²SCAN+rVV10 single points on the same structures for 1099 steps of smaller fragments without spin. Its barriers differed from our DFT code's by a mean 0.004 eV (0.6% of their mean size), and by at most 0.03."], "outcome": "The top is a saddle that was converged on DFT's forces, with a negative curvature along its mode. DFT relaxations from its two sides gave the structures before and after it. Those could stop at 0.05 eV/Å, so either may be a shelf and no true minimum. The W–F distance is already 2.56 Å in the minimum before this saddle, which is past what counts as a bond. DFT also followed that first stretch, and its top lies 1.10 eV lower in rev-vdW-DF2, though that is no converged saddle.", "top_above_the_reactants_eV": {"rev-vdW-DF2": 3.15, "r²SCAN+rVV10": 3.41, "optB88-vdW": 3.24, "RPBE": 3.35, "range": "0.26 eV, 8% of their mean size (0.26 eV without RPBE)"}, "reaction_energy_eV": {"rev-vdW-DF2": 2.58, "r²SCAN+rVV10": 2.82, "optB88-vdW": 2.63, "RPBE": 2.58, "range": "0.24 eV, 9% of their mean size (0.24 eV without RPBE)", "signs": "agree"}, "rates": {"about": "By transition-state theory, at kT/h over the highest in free energy of the top and the two sides, with no tunnelling, diffusion or count of equivalent paths. Where two fragments meet, a constant is per site, and is to be multiplied by both coverages. The adsorbate's atoms vibrate harmonically on a rigid slab, with imaginary modes and those under 50 cm⁻¹ raised to that, which understates the entropy of what is loosely bound.", "°C": [200, 300, 400], "forward": {"rev-vdW-DF2_zero_point_change_to_the_top_eV": -0.11, "rev-vdW-DF2_prefactor_over_the_top_at_300_°C_per_s": "5.7e+12", "log10_rate_constant_per_s": {"rev-vdW-DF2": [-19.6, -13.9, -9.9], "r²SCAN+rVV10": [-22.4, -16.2, -11.9], "optB88-vdW": [-20.6, -14.8, -10.6], "RPBE": [-21.8, -15.7, -11.4], "range": [2.8, 2.3, 2.0], "range_without_RPBE": [2.8, 2.3, 2.0]}}, "backward": {"rev-vdW-DF2_zero_point_change_to_the_top_eV": -0.14, "rev-vdW-DF2_prefactor_over_the_top_at_300_°C_per_s": "2.9e+11", "log10_rate_constant_per_s": {"rev-vdW-DF2": [6.9, 7.7, 8.3], "r²SCAN+rVV10": [6.8, 7.6, 8.2], "optB88-vdW": [6.5, 7.4, 8.0], "RPBE": [4.8, 6.0, 6.8], "range": [2.1, 1.7, 1.5], "range_without_RPBE": [0.4, 0.3, 0.3]}}}, "in_rev-vdW-DF2": {"apart": {"WF*": "W to 5 Si and 2 W", "H*": "H to 1 Si", "W*": "W to 5 Si and 2 W", "HF*": "no bond to the slab"}, "along_the_path": {"before": {"eV_against_the_top_on_the_structures_mesh": -1.1, "parting_W1–F2_Å": 2.56, "forming_F2–H3_Å": 2.4, "bonded": "W to 5 Si and 2 W; F to 1 Si; H to 1 W"}, "top": {"eV_against_the_top_on_the_structures_mesh": 0.0, "parting_W1–F2_Å": 3.25, "forming_F2–H3_Å": 1.22, "bonded": "W to 5 Si and 2 W; F to 1 Si"}, "after": {"eV_against_the_top_on_the_structures_mesh": -0.6, "parting_W1–F2_Å": 4.0, "forming_F2–H3_Å": 0.95, "bonded": "W to 5 Si and 2 W"}}, "at_the_top": {"bonds_to_the_slab_Å": {"W1–Si(s)": [2.45, 2.47, 2.47, 2.48, 2.53], "W1–W(s)": [3.15, 3.18], "F2–Si(s)": [2.0]}, "own_bonds_Å": {"F2–H3": 1.22}, "bader_charge_e": -0.51, "bader_charges_e": {"W1": -0.03, "F2": -0.76, "H3": 0.27}, "work_function_eV": {"clean": 4.63, "with_it": 4.53}, "d_band_centre_of_the_bonded_atoms_when_clean_eV": -0.31, "largest_move_of_a_slab_atom_Å": 0.3, "wavenumbers_cm-1": "1105i 119 126 140 162 209 318 615 862", "structure_Å": "W1 0.00 0.00 0.62; F2 -2.43 -2.02 1.39; H3 -3.39 -1.64 0.72; Si(s) -0.01 0.01 -1.83; W(s) -0.79 2.48 -1.20; W(s) 2.46 -0.76 -1.19; Si(s) -1.62 -1.65 -0.40; Si(s) 1.60 1.61 -0.37; Si(s) -2.26 0.83 0.06; Si(s) 0.81 -2.28 0.11"}}, "run_times": ["a search for a fragment's poses with the learned potential PET-MAD (86 atoms): 208 s on 16 vCPUs (AMD EPYC).", "a search for a step's saddles with the learned potential PET-MAD (87 atoms): 1,618 s on 16 vCPUs (AMD EPYC).", "rev-vdW-DF2 search for a saddle and its ends in our DFT code, with the learned potential PET-MAD choosing the steps, 2 runs (87 atoms): 939 to 1,616 s each on 16 vCPUs (AMD EPYC, Intel Xeon).", "rev-vdW-DF2 relaxation of a slab in our DFT code (84 atoms): 26 s on 16 vCPUs (AMD EPYC).", "rev-vdW-DF2 single point on a slab in our DFT code, with a search for lower electronic states, 3 runs (84 to 87 atoms): 16 to 310 s each on 16 vCPUs (AMD EPYC).", "r²SCAN+rVV10 single point on a slab in our DFT code, with a search for lower electronic states, 2 runs (84 to 87 atoms): 82 to 267 s each on 16 vCPUs (AMD EPYC, Intel Xeon).", "optB88-vdW single point on a slab in our DFT code, with a search for lower electronic states, 2 runs (84 to 87 atoms): 29 to 60 s each on 16 vCPUs (AMD EPYC).", "RPBE single point on a slab in our DFT code, with a search for lower electronic states, 2 runs (84 to 87 atoms): 19 to 33 s each on 16 vCPUs (AMD EPYC).", "searches for saddles and their ends with a learned potential, and not DFT (87 atoms): 63 s on one shared H100.", "rev-vdW-DF2 force constants of an adsorbate by finite differences in our DFT code (87 atoms): 276 s on 16 vCPUs (AMD EPYC)."]}